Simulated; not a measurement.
{"material": "amorphous SiO₂/largely crystalline HfO₂ with an oxide layer of 50% Ce and 50% Cs, at 3.6×10¹⁴ cations/cm²", "family": "thinner and thicker dipole layers between amorphous silica and largely crystalline hafnia", "design": {"dopant": "Ce", "codopant": "Cs", "share": 50, "cations": 4}, "added_cations_1e14_per_cm2": {"Ce": 1.81, "Cs": 1.81}, "method": "Learned potentials made this structure. NEP89 quenched the two films, and PET-MAD relaxed them, and then, with every mass set to 25 u, melted the middle of the stack at 5000 K, held it at 3200 K for 4.5 ps, cooled it to 1400 K in 9 ps and then to 100 K, and relaxed it. r²SCAN at 500 eV (PAW, Γ point, dipole correction) then relaxed it for up to 12 steps, towards 0.12 eV/Å. Atoms tagged 0 stayed where the potentials put them, and those tagged 2 moved as one body. The undoped stacks' and crystalline oxides' values were calculated beforehand in the DFT code, with the same PAW files. A threshold shift is the vacuum step of a blank, which is the same stack with a layer of HfO₂, less this stack's. The blank's layer has as many cations as this one. What HSE06 adds to the blank is taken from a blank with eight. No cell was tested for whether bonds still join the silica to the hafnia.", "check_against_measurements": "At this dose the method failed its check. With La, Al and Y, mean shifts from the blank were 0.165 V off, where predicting no shift gives 0.166, though the three came out in the measured order. From the stack with no layer, which wasn't the check's zero, they were 0.05 V off. The measured values were interpolated or scaled from other doses, and the other elements and quantities are unchecked at this one. No measured shift was compared for Ce. No measured shift was compared for Cs.", "limits": "There is no silicon channel, gate metal or fixed charge, and the layer was put at the interface by hand. The potentials have no explicit long-range electrostatics. PET-MAD's energies favour large dipoles more than r²SCAN's do, so it probably exaggerates differences between layers. The slab's free faces can set its gap. The melt's height is fixed by an assumed volume for each oxide, which the added thickness mostly repeats.", "note": "This is one small glass. Its step scatters from glass to glass by 0.6 to 1.2 V, depending on the layer, so only the mean of many is a prediction. A state's shares are as the DFT code divides it among the atoms, and another division would give other shares.", "zero_of_the_shifts": "The blank only adds HfO₂ to HfO₂, which should shift nothing, yet its vacuum step lies 0.21 ± 0.05 V from that of the stack with no layer, for an unknown cause. So the zero of these shifts is unsure by about that much, and those from the blank were mostly more negative than the measured ones.", "threshold_shift_of_all_cells_V": {"mean": -0.886, "standard_error": 0.075, "cells": 119, "mean_from_the_stack_with_no_layer": -0.658}, "r2SCAN": {"vacuum_step_hafnia_less_silica_eV": -0.243, "slab_gap_eV": 1.741, "highest_filled_state_shares": {"O": 0.91, "Si": 0.02, "Hf": 0.04, "Cs": 0.0, "Ce": 0.04}, "lowest_empty_state_shares": {"O": 0.06, "Si": 0.0, "Hf": 0.0, "Cs": 0.0, "Ce": 0.94}, "threshold_shift_V": -0.674, "largest_force_left_eV_per_angstrom": 1.771, "dopants": {"Ce": {"effective_coordination_number": 6.31, "oxygen_bond_angstrom": 2.279, "share_of_its_oxygens_on_Si": 0.07, "share_of_its_oxygens_on_Hf": 0.93}, "Cs": {"effective_coordination_number": 8.25, "oxygen_bond_angstrom": 3.217, "share_of_its_oxygens_on_Si": 0.89, "share_of_its_oxygens_on_Hf": 0.37}}, "Si_O_Si_bridges": 45, "oxygens_on_one_Si": 6, "O_O_bonds": 0}, "structure_from_the_learned_potentials": {"cell_angstrom": [10.5, 10.5, 28.0], "elements": "O Si O O O O O O Si Si O O O Si O O O Si O O Si O O O Si Si O Si Si Si Si O O O O O O Si Si O Si O Si O O O O O Si Si O O O Si O O O Si O O Si O Si O O Si Si O O O O O Hf O O O Hf O O O O O O O O O Hf O Hf O O O O O O O Hf O O O O O Hf O Hf O O O Hf O Hf Hf Hf O O O Hf O Hf Hf O O O Hf Hf O Hf O Hf O O Hf O O O Hf O Hf Hf Hf O Hf O O Cs Ce Ce O O O O O Cs", "tags": "110000110001111101010001101100011000100010010101110001001001010101101000212111222211222212122122111221111212222212121111211221222122111112122111111111111", "positions_angstrom": [[0.648, 3.792, 12.815], [0.792, 1.166, 9.26], [7.84, 9.416, 5.594], [8.157, 5.403, 7.384], [1.144, 0.239, 5.841], [3.814, 4.537, 5.582], [7.119, 9.173, 10.378], [6.781, 1.022, 9.619], [5.002, 1.686, 6.117], [2.759, 5.348, 6.544], [5.724, 2.92, 5.371], [2.815, 3.403, 11.354], [4.691, 10.037, 10.077], [4.458, 10.387, 11.674], [1.209, 6.726, 13.586], [7.603, 6.658, 10.038], [7.448, 3.324, 8.892], [6.427, 6.104, 11.0], [1.737, 1.59, 7.963], [3.05, 9.715, 12.114], [8.158, 5.497, 5.756], [0.932, 2.723, 5.643], [3.029, 6.828, 5.963], [9.542, 5.187, 9.506], [9.21, 6.626, 10.235], [9.995, 9.21, 8.647], [9.891, 8.094, 9.85], [1.349, 2.799, 11.76], [6.322, 9.556, 6.16], [4.019, 7.942, 6.578], [8.679, 4.283, 8.434], [5.208, 5.692, 9.967], [9.739, 6.483, 11.739], [1.177, 5.092, 6.443], [6.14, 9.698, 7.778], [0.122, 8.522, 5.598], [1.444, 1.334, 12.495], [4.744, 5.787, 8.44], [5.435, 4.437, 5.825], [9.903, 0.354, 8.696], [6.508, 4.347, 13.454], [5.652, 0.36, 5.5], [0.051, 3.935, 6.221], [5.852, 7.368, 11.836], [9.838, 3.474, 7.616], [5.13, 3.037, 10.124], [8.956, 8.503, 7.634], [1.411, 0.013, 10.26], [1.541, 10.319, 11.903], [6.139, 2.385, 9.042], [4.578, 7.365, 8.015], [5.369, 8.294, 5.747], [9.338, 4.465, 5.267], [6.771, 8.716, 11.94], [8.583, 6.984, 5.356], [2.973, 9.179, 6.488], [0.569, 2.433, 10.301], [1.333, 9.26, 6.445], [5.412, 1.902, 7.662], [4.977, 3.91, 12.79], [9.041, 8.372, 6.012], [5.731, 9.831, 12.511], [1.845, 1.586, 6.344], [8.101, 8.592, 12.812], [5.596, 4.886, 7.388], [4.384, 3.004, 11.6], [6.179, 10.035, 9.376], [3.397, 1.702, 5.934], [0.464, 9.336, 12.561], [3.217, 5.222, 8.127], [0.969, 8.95, 8.002], [6.674, 5.241, 5.127], [6.452, 7.743, 22.447], [4.077, 0.592, 17.184], [10.408, 6.004, 22.82], [1.265, 9.473, 19.028], [7.997, 9.491, 17.594], [9.281, 0.731, 17.237], [2.35, 9.501, 22.868], [5.155, 9.492, 22.817], [2.669, 4.245, 21.044], [10.449, 4.256, 20.857], [4.021, 9.485, 19.214], [6.816, 0.716, 17.184], [2.351, 5.995, 22.862], [7.924, 0.746, 21.056], [6.45, 0.744, 22.444], [7.596, 9.497, 22.873], [10.35, 4.329, 18.735], [10.455, 0.747, 20.86], [4.028, 7.753, 17.209], [10.4, 2.508, 22.811], [2.674, 0.746, 21.052], [9.261, 4.094, 17.058], [5.205, 7.737, 20.859], [7.927, 7.75, 21.063], [2.732, 9.434, 17.643], [6.663, 3.941, 17.006], [1.264, 5.797, 18.643], [5.198, 4.242, 20.851], [2.344, 2.5, 22.862], [1.179, 2.68, 18.546], [5.431, 0.706, 18.728], [9.272, 9.507, 19.21], [0.162, 0.74, 18.673], [10.457, 7.762, 20.868], [9.229, 2.496, 19.202], [7.921, 4.252, 21.05], [3.789, 5.994, 21.334], [7.592, 2.497, 22.862], [9.039, 6.0, 21.347], [1.201, 4.249, 22.44], [2.783, 6.084, 17.385], [5.204, 0.739, 20.856], [9.29, 7.931, 17.14], [5.154, 5.988, 22.812], [5.463, 7.692, 18.651], [6.553, 2.472, 19.035], [0.076, 7.703, 18.638], [9.909, 7.688, 13.245], [5.15, 2.495, 22.809], [6.462, 5.521, 14.605], [1.553, 0.572, 17.098], [1.207, 7.75, 22.45], [1.201, 0.749, 22.445], [4.006, 6.023, 19.168], [3.79, 9.496, 21.339], [7.596, 5.993, 22.871], [9.034, 2.501, 21.337], [6.509, 5.955, 18.565], [10.406, 9.508, 22.831], [3.785, 2.496, 21.333], [4.024, 2.431, 19.136], [6.732, 7.949, 16.945], [6.556, 9.443, 19.028], [7.939, 2.431, 17.548], [1.743, 4.877, 15.951], [6.447, 4.244, 22.439], [0.568, 5.128, 14.398], [9.043, 9.5, 21.351], [2.675, 7.748, 21.055], [5.421, 4.238, 18.675], [3.96, 4.32, 17.242], [9.315, 6.037, 19.23], [8.535, 1.335, 12.289], [7.628, 5.918, 16.429], [2.824, 2.416, 17.224], [4.404, 1.445, 12.011], [1.557, 7.796, 17.136], [7.029, 5.005, 11.975], [7.386, 3.13, 13.89], [9.41, 6.239, 14.656], [2.483, 6.859, 10.981]]}, "structure_after_r2SCAN": {"cell_angstrom": [10.5, 10.5, 28.0], "elements": "O Si O O O O O O Si Si O O O Si O O O Si O O Si O O O Si Si O Si Si Si Si O O O O O O Si Si O Si O Si O O O O O Si Si O O O Si O O O Si O O Si O Si O O Si Si O O O O O Hf O O O Hf O O O O O O O O O Hf O Hf O O O O O O O Hf O O O O O Hf O Hf O O O Hf O Hf Hf Hf O O O Hf O Hf Hf O O O Hf Hf O Hf O Hf O O Hf O O O Hf O Hf Hf Hf O Hf O O Cs Ce Ce O O O O O Cs", "tags": "110000110001111101010001101100011000100010010101110001001001010101101000212111222211222212122122111221111212222212121111211221222122111112122111111111111", "positions_angstrom": [[0.155, 3.625, 12.503], [0.77, 1.129, 9.207], [7.84, 9.416, 5.594], [8.157, 5.403, 7.384], [1.144, 0.239, 5.841], [3.814, 4.537, 5.582], [7.132, 9.213, 10.296], [6.635, 1.064, 9.681], [5.002, 1.686, 6.117], [2.759, 5.348, 6.544], [5.724, 2.92, 5.371], [2.523, 3.398, 11.082], [4.628, 9.919, 9.986], [4.361, 10.33, 11.56], [0.764, 6.34, 13.702], [7.69, 6.662, 10.045], [7.448, 3.324, 8.892], [6.492, 6.096, 10.937], [1.737, 1.59, 7.963], [2.988, 9.661, 12.095], [8.158, 5.497, 5.756], [0.932, 2.723, 5.643], [3.029, 6.828, 5.963], [9.553, 5.188, 9.531], [9.297, 6.647, 10.326], [9.995, 9.21, 8.647], [9.922, 8.118, 9.86], [1.111, 2.748, 11.567], [6.322, 9.556, 6.16], [4.019, 7.942, 6.578], [8.679, 4.283, 8.434], [5.218, 5.761, 9.953], [9.736, 6.588, 11.846], [1.177, 5.092, 6.443], [6.14, 9.698, 7.778], [0.122, 8.522, 5.598], [1.387, 1.366, 12.406], [4.744, 5.787, 8.44], [5.435, 4.437, 5.825], [9.903, 0.354, 8.696], [6.045, 4.327, 13.101], [5.652, 0.36, 5.5], [0.051, 3.935, 6.221], [6.006, 7.376, 11.803], [9.838, 3.474, 7.616], [4.953, 3.112, 9.913], [8.956, 8.503, 7.634], [1.438, 0.041, 10.234], [1.492, 10.309, 11.876], [6.106, 2.431, 9.015], [4.578, 7.365, 8.015], [5.369, 8.294, 5.747], [9.338, 4.465, 5.267], [6.799, 8.793, 11.848], [8.583, 6.984, 5.356], [2.973, 9.179, 6.488], [0.332, 2.359, 10.167], [1.333, 9.26, 6.445], [5.412, 1.902, 7.662], [4.592, 3.873, 12.459], [9.041, 8.372, 6.012], [5.667, 9.863, 12.394], [1.845, 1.586, 6.344], [8.12, 8.864, 12.71], [5.596, 4.886, 7.388], [4.082, 2.949, 11.279], [6.14, 10.044, 9.35], [3.397, 1.702, 5.934], [0.458, 9.342, 12.603], [3.217, 5.222, 8.127], [0.969, 8.95, 8.002], [6.674, 5.241, 5.127], [5.303, 8.066, 21.016], [3.022, 0.888, 15.758], [9.259, 6.328, 21.389], [0.218, 9.802, 17.627], [6.894, 9.884, 16.188], [8.241, 1.029, 15.788], [1.201, 9.824, 21.436], [4.006, 9.815, 21.385], [1.52, 4.568, 19.612], [9.3, 4.579, 19.426], [2.917, 9.81, 17.783], [5.74, 1.019, 15.754], [1.202, 6.318, 21.43], [6.776, 1.069, 19.625], [5.302, 1.067, 21.012], [6.448, 9.82, 21.442], [9.536, 4.554, 17.338], [9.306, 1.07, 19.429], [2.878, 8.1, 15.784], [9.252, 2.831, 21.38], [1.525, 1.069, 19.621], [8.513, 4.224, 15.574], [4.056, 8.06, 19.427], [6.778, 8.073, 19.631], [1.66, 9.826, 16.197], [5.829, 4.438, 15.939], [0.204, 6.364, 17.327], [4.049, 4.565, 19.42], [1.196, 2.823, 21.431], [0.203, 2.841, 17.415], [4.374, 1.05, 17.324], [8.165, 9.813, 17.784], [-0.926, 1.082, 17.3], [9.308, 8.085, 19.436], [8.156, 2.829, 17.755], [6.772, 4.575, 19.619], [2.64, 6.318, 19.903], [6.443, 2.82, 21.431], [7.89, 6.323, 19.915], [0.052, 4.572, 21.009], [1.696, 6.41, 15.961], [4.055, 1.062, 19.424], [8.362, 8.412, 15.645], [4.005, 6.311, 21.381], [4.31, 8.084, 17.294], [5.431, 2.756, 17.589], [-0.981, 8.099, 17.308], [9.731, 7.909, 13.537], [4.001, 2.818, 21.378], [5.845, 5.752, 13.787], [0.464, 0.944, 15.709], [0.058, 8.073, 21.019], [0.052, 1.072, 21.014], [2.881, 6.353, 17.743], [2.641, 9.819, 19.908], [6.448, 6.316, 21.44], [7.885, 2.824, 19.906], [5.385, 6.364, 17.429], [9.258, 9.831, 21.4], [2.636, 2.819, 19.901], [2.932, 2.794, 17.693], [5.682, 8.28, 15.671], [5.474, 9.818, 17.651], [6.899, 2.761, 16.008], [0.456, 4.692, 15.49], [5.298, 4.568, 21.008], [-0.635, 4.924, 13.882], [7.894, 9.824, 19.92], [1.526, 8.071, 19.624], [4.306, 4.596, 17.317], [2.974, 4.723, 15.738], [8.226, 6.339, 17.694], [8.401, 1.332, 12.359], [6.854, 6.375, 15.662], [1.781, 2.709, 15.824], [4.168, 1.415, 11.699], [0.354, 8.291, 15.568], [6.911, 4.742, 11.719], [6.76, 3.08, 13.858], [8.588, 6.317, 14.04], [2.796, 6.667, 11.724]]}, "run_times": ["melt and quench of 2 cells with the learned potential PET-MAD, 64 runs (153 atoms): 3,071 to 5,132 s each on 4 vCPUs (AMD EPYC, Intel Xeon).", "r²SCAN relaxation, 125 runs (153 atoms): 310 to 4,930 s each on 16 vCPUs (AMD EPYC, Intel Xeon).", "HSE06 single point, 4 runs (153 atoms): 398 to 984 s each on 16 vCPUs (AMD EPYC, Intel Xeon).", "r²SCAN relaxation, with no result as it passed its time limit: 21,604 s on 16 vCPUs (AMD EPYC)."]}